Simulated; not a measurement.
{"formula": "Tl2GeCl4F2", "space_group": "C2/m", "property": "effective masses", "method": {"name": "r²SCAN+rVV10 without spin–orbit coupling or phonons, as the bare bands' conductivity masses, averaged over each edge's carriers at 300 K", "program": "The DFT code and BoltzTraP2 26.3.1", "known_error": "In our tests against HSE06 with spin–orbit coupling, r²SCAN's mean masses were 8% off for the electrons of 12 semiconductors and 13% off for the holes of nine, which were mostly too light."}, "notes": ["A carrier's mass is the harmonic mean over directions.", "The distance to the next band is the least at one k-point, among the states within 0.1 eV of the edge.", "Spin–orbit coupling on its heavy atoms can change the masses markedly.", "Coordinates of k are in the reciprocal axes of the conventional cell.", "The remaining notes are on the crystal's structure and ground state.", "Without spin–orbit coupling, the gap in r²SCAN+rVV10 of a halide of Tl or Pb is typically about 10% too narrow."], "caution": "The crystal's structure or ground state is in some doubt; see the notes after the results.", "values": {"electron_mass_mₑ": 1.3, "electron_masses_by_direction_mₑ": {"along b": 0.69, "at 6° from a": 1.3, "at 6° from the normal to the ab plane": 5.8}, "electron_density_of_states_mass_mₑ": 1.6, "effective_density_of_conduction_states_at_300_K_per_cm3": 5.2e+19, "conduction_bottom_at": "Γ", "distance_to_the_next_conduction_band_eV": 1.82, "hole_mass_mₑ": 1.3, "hole_masses_by_direction_mₑ": {"at 11° from [10−1]": 0.72, "along b": 1.7, "at 26° from [101]": 3.9}, "hole_density_of_states_mass_mₑ": 5.0, "effective_density_of_valence_states_at_300_K_per_cm3": 2.8e+20, "valence_top_at": "near k = (0.3, 0.48, −0.33)", "distance_to_the_next_valence_band_eV": 0.14}, "structure": {"cell": {"a": 10.954, "b": 6.754, "c": 5.504, "beta": 100.85}, "sites": [["Tl", "4i", 0.3302, 0, 0.6866], ["Ge", "2a", 0, 0, 0], ["Cl", "8j", 0.0954, 0.243, 0.8083], ["F", "4i", 0.1304, 0, 0.2522]], "relaxed_in": "r²SCAN+rVV10", "starting_structure": "a calculated one from the Alexandria database"}, "ground_state": {"method": "r²SCAN+rVV10", "program": "dft", "energy_above_hull_meV_per_atom": 35, "magnetic_order": "none"}, "notes_on_the_results": {"notes": ["The remaining notes are on the crystal's structure and ground state.", "The crystal's relaxation moved far from the starting structure."]}, "run_times": {"this_property": ["r²SCAN+rVV10 single point with band energies, 5 runs (9 atoms, 50 k-points): from 7 s (bands at 89 k-points) to 16 s (bands at 250 k-points) on 16 vCPUs, summing to 57 s.", "r²SCAN+rVV10 single point with band energies (9 atoms, 50 k-points, bands at 1 k-point): 5 s on 4 vCPUs (AMD EPYC).", "BoltzTraP2, band interpolation and Boltzmann transport (9 atoms, 4 bands, 592 irreducible k-points): 13 s on 4 vCPUs (Intel Xeon).", "Together these used 16 vCPU-minutes."]}}